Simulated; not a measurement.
{"step": "HCHO* → HCO* + H*", "covered_by": "CH3*, 6 in the cell, or 5.9 a nm²", "face": "Ru(0001)", "about": "Part of a network of reactions for the thermal atomic layer deposition of Ru on itself. The slab was cut from the crystal at rev-vdW-DF2's lattice (a = 2.711, c = 4.276 Å), and is 6.4 Å thick, with its lowest 50% of atoms held. In rev-vdW-DF2's tests of this slab with Cl, CO and an adatom, a finer k-mesh than the energies' moved an energy of adsorption by up to 0.01 eV (0.5%), a wider cell (where the site was the same) by 0.01 eV (0.6%), and more held layers by 0.07 eV (3.3%), where the percentages are of those energies' mean size.", "method": "Plane-wave PAW DFT in our DFT code. rev-vdW-DF2 made the structures and vibrations, from starts that learned potentials proposed, and r²SCAN+rVV10, optB88-vdW and RPBE are single points on those structures. optB88-vdW is close kin to rev-vdW-DF2, so their agreement shows little. RPBE has no dispersion, so it binds large fragments too weakly, to the slab and to each other. A star marks what is adsorbed. Energies are electronic, with no zero-point energy unless they say so. PET-MAD ran with D3 dispersion. The slab is Ru64, with its lowest 32 atoms held, in a cell of 1.02 nm² by 22.5 Å, with a dipole correction. Its k-mesh is 2×2 shifted for structures and 3×3 shifted for energies, which are extrapolated from a Gaussian smearing of 0.2 eV. Each energy had a search for lower electronic states. rev-vdW-DF2's also tested for a magnet, and the other methods have spin only where it found one. In a bond or a structure the slab's atoms are marked (s) and the layer's (l), and z is from the slab's highest atom under the layer alone. Atoms count as bonded within 1.22 times the sum of their covalent radii plus 0.1 Å, and hollows of different stacking aren't told apart. Wavenumbers are with the slab held still, so by the reduced mass the stretch of a bond to one of its atoms is too low, by up to about half where that atom is much the lighter. The layer is held still too, so the stretch of a heavy atom's bond to one of its light atoms can be several times too low. The layer's copies are spectators, and whatever the equation names is added to them. Every structure has that same count, which stay whole on the slab but are arranged anew, and its energy is taken against the layer alone, as its own search arranged it, which needn't be the lowest way. What is added can squeeze the spectators into the rest of a small cell, which can cost more than on a wide face at this coverage. Only a metal atom that is added, bare or in a complex, may bond to spectators, and not if one of its ligands is their like. Any other bond to one counts as another species, and so as another step. Whether such a layer would form, or last at a process's temperature, isn't tested here. Each reactant and product is at its lowest found, in a cell of its own with the whole layer.", "the_layer_alone_in_rev-vdW-DF2": {"copies_by_their_bonds": {"C to 3 Ru": 4, "C to 2 Ru": 2}}, "search": "The learned potential PET-MAD began 18 scans and 40 guesses with the bonds half made, tried tops in 64 further arrangements of the spectators, and refined the lowest. DFT tried 3 of its lowest paths, and a lower one may exist. Moves between sites, of the spectators too, are taken to be faster than the step.", "known_errors": ["Against 15 barriers of small molecules on Ru, Rh, Ir and NiAl, derived from measurements (three are those of functionals that match molecular beams, one of them RPBE), the mean absolute error was 0.41 eV (46% of the mean size) in rev-vdW-DF2, 0.50 (55%) in r²SCAN+rVV10, 0.35 (39%) in optB88-vdW and 0.16 (18%) in RPBE. On average rev-vdW-DF2 put the 7 from the gas 0.56 eV (77%) too low, the 5 splittings on the surface 0.29 eV (31%) too low and the 3 recombinations 0.28 eV (22%) too high. In rev-vdW-DF2, 29 differences between them of over 0.2 eV (0.87 on average) were 58% off, and 86% had the right sign. So rev-vdW-DF2 missed our pass mark (0.2 eV and 25%, with differences under 50% off and 85% right in sign). RPBE met it. Trends between faces are barely tested. No measured case had a halogen, a precursor or a large ligand, or was on Mo or a silicide.", "That check is of clean faces. Among spectators only two values were checked, water's binding among O on Ru and CO's barrier to burning among O on Rh (with 0.44 of a layer, against the measured 0.5), and the mean absolute error was 0.18 eV (20% of the mean size) in rev-vdW-DF2, 0.33 (37%) in r²SCAN+rVV10, 0.18 (21%) in optB88-vdW and 0.27 (30%) in RPBE. These are too few for a pass.", "A lower arrangement may exist. A fragment that is no step's reactant has seldom had such a start.", "Of 161 random states and tops on covered faces, a search twice as long from another seed found one lower by over 0.1 eV for 29 (18%), by 1.12 eV at most, and only a higher one for 25. It found one for 1 of the 2 that had none.", "In 14 random cases with no spin in the narrower cells, VASP's r²SCAN+rVV10 gave the saddles' heights over their two ends within 0.008 eV of this program's on average (1.0% of their mean size), and 0.04 eV at worst."], "outcome": "The top is a saddle that was converged on DFT's forces, with a negative curvature along its mode. DFT relaxations from its two sides gave the structures before and after it. Those could stop at 0.05 eV/Å, so either may be a shelf and no true minimum.", "top_above_the_reactants_eV": {"covered": {"rev-vdW-DF2": 0.12, "r²SCAN+rVV10": 0.14, "optB88-vdW": 0.14, "RPBE": 0.06, "range": "0.08 eV, 70% of their mean size (0.02 eV without RPBE)"}, "clean": {"rev-vdW-DF2": 0.13, "r²SCAN+rVV10": 0.1, "optB88-vdW": 0.21, "RPBE": 0.14}}, "top_above_the_free_molecule_eV": {"covered": {"rev-vdW-DF2": -1.03, "r²SCAN+rVV10": -1.15, "optB88-vdW": -1.1, "RPBE": -0.2, "range": "0.95 eV, 109% of their mean size (0.12 eV without RPBE)", "signs": "agree"}, "clean": {"rev-vdW-DF2": -1.27, "r²SCAN+rVV10": -1.51, "optB88-vdW": -1.15, "RPBE": -0.45}}, "top_above_the_products_eV": {"covered": {"rev-vdW-DF2": 0.66, "r²SCAN+rVV10": 0.67, "optB88-vdW": 0.71, "RPBE": 0.77, "range": "0.11 eV, 16% of their mean size (0.05 eV without RPBE)"}, "clean": {"rev-vdW-DF2": 0.55, "r²SCAN+rVV10": 0.6, "optB88-vdW": 0.54, "RPBE": 0.51}}, "reaction_energy_eV": {"covered": {"rev-vdW-DF2": -0.54, "r²SCAN+rVV10": -0.53, "optB88-vdW": -0.57, "RPBE": -0.72, "range": "0.19 eV, 32% of their mean size (0.04 eV without RPBE)", "signs": "agree"}, "clean": {"rev-vdW-DF2": -0.42, "r²SCAN+rVV10": -0.5, "optB88-vdW": -0.33, "RPBE": -0.37}}, "rise_of_the_top_from_the_clean_face_eV": {"rev-vdW-DF2": 0.24, "r²SCAN+rVV10": 0.36, "optB88-vdW": 0.05, "RPBE": 0.25, "range": "0.31 eV, 138% of their mean size (0.31 eV without RPBE)", "signs": "agree"}, "rates": {"about": "By transition-state theory, at kT/h over the highest in free energy of the top and the two sides, with no tunnelling, diffusion or count of equivalent paths. Where two fragments meet, a constant is per site, and is to be multiplied by both coverages. The adsorbate's atoms vibrate harmonically on a rigid slab, with imaginary modes and those under 50 cm⁻¹ raised to that, which understates the entropy of what is loosely bound. They leave out the layer's own vibrations and the entropy of its arrangements.", "°C": [200, 300, 400], "forward": "In every method its free energy only falls, so it's at the theory's ceiling of kT/h, about 1e13 per s.", "backward": {"rev-vdW-DF2_zero_point_change_to_the_top_eV": -0.01, "rev-vdW-DF2_prefactor_over_the_top_at_300_°C_per_s": "6.9e+12", "log10_rate_constant_per_s": {"rev-vdW-DF2": [5.3, 6.7, 7.6], "r²SCAN+rVV10": [5.5, 6.8, 7.7], "optB88-vdW": [5.0, 6.4, 7.4], "RPBE": [3.4, 5.1, 6.3], "range": [2.1, 1.7, 1.4], "range_without_RPBE": [0.5, 0.4, 0.3]}}, "from_the_gas": {"about": "Of an ideal gas that is trapped at every collision, and then either leaves or takes this step, on 15 sites a nm². It assumes a free way to where the path begins, which may be a ready hole in the layer, so the real chance may be orders of magnitude lower.", "collisions_per_site_and_s_at_10_Pa": [15000.0, 13000.0, 12000.0], "log10_chance_per_collision_if_the_way_in_is_free": {"rev-vdW-DF2": [0.0, 0.0, 0.0], "r²SCAN+rVV10": [0.0, 0.0, 0.0], "optB88-vdW": [0.0, 0.0, 0.0], "RPBE": [-2.6, -2.8, -2.9], "range": [2.6, 2.8, 2.9], "range_without_RPBE": [0.0, 0.0, 0.0]}}}, "in_rev-vdW-DF2": {"apart": {"HCHO*": "C to 1 Ru; O to 2 Ru", "HCO*": "C to 1 Ru; O to 1 Ru", "H*": "H to 3 Ru"}, "along_the_path": {"before": {"eV_against_the_top_on_the_structures_mesh": -0.09, "parting_C1–H2_Å": 1.22, "bonded": "C to 2 Ru; H to 1 Ru; O to 1 Ru"}, "top": {"eV_against_the_top_on_the_structures_mesh": 0.0, "parting_C1–H2_Å": 1.55, "bonded": "C to 2 Ru; H to 1 Ru; O to 1 Ru"}, "after": {"eV_against_the_top_on_the_structures_mesh": -0.38, "parting_C1–H2_Å": 2.74, "bonded": "C to 2 Ru; H to 3 Ru; O to 1 Ru"}}, "at_the_top": {"bonds_to_the_slab_Å": {"C1–Ru(s)": [2.15, 2.22], "H2–Ru(s)": [1.68], "O4–Ru(s)": [2.07]}, "own_bonds_Å": {"C1–H3": 1.11, "C1–O4": 1.32}, "bader_charge_e": -0.66, "bader_charges_e": {"C1": 0.41, "H2": -0.09, "H3": 0.04, "O4": -1.02}, "work_function_eV": {"the_layer_alone": 3.84, "with_it": 4.33}, "wavenumbers_cm-1": "655i 168 183 274 369 491 663 896 1144 1206 1791 2853", "to_the_nearest_spectators_Å": ["H3–H(l) 2.45", "H3–H(l) 2.47", "O4–H(l) 2.50"], "structure_Å": "C1 0.00 0.00 1.68; H2 -1.50 -0.39 1.68; H3 0.20 -0.66 2.55; O4 0.08 1.29 1.94; Ru(s) 1.27 -0.46 0.00; Ru(s) -1.39 -0.43 0.00; Ru(s) -0.03 1.92 -0.03; H(l) -0.50 -2.96 2.10; H(l) 2.45 -1.67 2.53; H(l) 0.28 3.72 2.52"}}, "doubts": ["The barrier to getting through the layer from the gas has no estimate here, and may be what limits this step.", "Some of these results are doubtful; see the notes after them."], "notes_on_the_results": {"doubts": ["In rev-vdW-DF2 2 of 5 starts of HCO* didn't stay as they were. The lowest of those became CO* + H*, 0.80 eV below the given state, which may be short-lived.", "In rev-vdW-DF2 2 of 5 starts of HCO* on the clean face didn't stay as they were. The lowest of those became CO* + H*, 1.00 eV below the given state, which may be short-lived."]}, "run_times": ["a search for a fragment's layers with the learned potential PET-MAD (120 atoms): 2,572 s on 16 vCPUs (AMD EPYC).", "anneals by molecular dynamics, and relaxations with a learned potential, and not DFT (88 atoms): 100 s on one shared H100.", "relaxations with a learned potential, and not DFT (88 atoms): 2 s on one shared H100.", "rev-vdW-DF2 relaxation of a slab in our DFT code, 4 runs (88 atoms): 51 to 123 s each on 16 vCPUs (AMD EPYC).", "rev-vdW-DF2 single point on a slab in our DFT code, with a search for lower electronic states, 3 runs (88 to 92 atoms): 33 to 449 s each on 16 vCPUs (AMD EPYC, Intel Xeon).", "a search for a fragment's poses with the learned potential PET-MAD (68 atoms): 86 s on 16 vCPUs (AMD EPYC).", "a search for a step's saddles with the learned potential PET-MAD, 2 runs (68 to 92 atoms): 425 to 1,843 s each on 16 vCPUs (AMD EPYC, Intel Xeon).", "a search for a fragment's poses among spectators with the learned potential PET-MAD (92 atoms): 300 s on 16 vCPUs (AMD EPYC).", "rev-vdW-DF2 search for a saddle and its ends in our DFT code, with the learned potential PET-MAD choosing the steps (92 atoms): 753 s on 16 vCPUs (AMD EPYC).", "r²SCAN+rVV10 single point on a slab in our DFT code, with a search for lower electronic states, 2 runs (88 to 92 atoms): 124 to 268 s each on 16 vCPUs (AMD EPYC, Intel Xeon).", "optB88-vdW single point on a slab in our DFT code, with a search for lower electronic states, 2 runs (88 to 92 atoms): 43 to 57 s each on 16 vCPUs (AMD EPYC, Intel Xeon).", "RPBE single point on a slab in our DFT code, with a search for lower electronic states, 2 runs (88 to 92 atoms): 45 to 85 s each on 16 vCPUs (AMD EPYC, Intel Xeon).", "rev-vdW-DF2 force constants of an adsorbate by finite differences in our DFT code (92 atoms): 989 s on 16 vCPUs (Intel Xeon)."]}